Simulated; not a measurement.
{"formula": "Cd3ZnS4", "space_group": "P-43m", "property": "point defect", "of": {"defect": "S on Cd's site"}, "method": {"name": "HSE06 supercell at one k-point, with the atoms held where r²SCAN left them after a search in PBEsol, and corrected for its size", "program": "VASP 6.6.1, with our DFT code for the band gap and the permittivities, and pydefect 0.10.1 for the correction", "known_error": "This sort of defect wasn't checked systematically, but donors' levels deeper than 0.1 eV were 0.3 eV from measured ones on average, and anion vacancies' 0.5 eV."}, "notes": ["VASP then ran HSE06 on six of the defect's structures and on the perfect cell, with the atoms held. Those are the states that were stable in r²SCAN or might become so, and the hybrid hasn't tested any other charge. The valence-band top is the perfect cell's highest level, moved by r²SCAN's step from its k-point to the true top, and the gap of 2.3 eV is HSE06's by our DFT code.", "Only the nearest neighbours are listed, so longer bonds may be left out.", "The remaining notes are on the crystal's structure and ground state.", "The gap in r²SCAN is typically 20 to 30% too narrow, by our tests."], "caution": "Some of these results are doubtful; see the notes after them.", "structure": {"cell": {"a": 5.753}, "sites": [["Cd", "3c", 0, 0.5, 0.5], ["Zn", "1a", 0, 0, 0], ["S", "4e", 0.2365, 0.2365, 0.2365]], "relaxed_in": "r²SCAN", "starting_structure": "a calculated one from the Materials Project"}, "values": {"host_band_gap_eV": 2.33, "stable_charges": null, "transition_levels": [{"charges": "+3/+1", "above_valence_band_eV": null, "below_conduction_band_eV": null}, {"charges": "+1/0", "above_valence_band_eV": 0.8, "below_conduction_band_eV": 1.53}, {"charges": "0/-1", "above_valence_band_eV": 1.88, "below_conduction_band_eV": 0.45}, {"charges": "-1/-2", "above_valence_band_eV": 1.91, "below_conduction_band_eV": 0.42}]}, "ground_state": {"method": "r²SCAN", "program": "our DFT code", "energy_above_hull_meV_per_atom": 13, "magnetic_order": "none"}, "notes_on_the_results": {"notes": ["Charges from +4 to −2 were calculated, in a supercell of 48 atoms whose images lie 10.0 Å apart. There, at one mean-value k-point, away from Γ, VASP relaxed 26 defect structures with PBEsol, and then, with r²SCAN, the best at each charge that the defect held. A relaxation stops, often at its first step in the second functional, once it is predicted to gain under 4 meV more in the first or 8 meV in the second, and that gain is counted. One that runs out of steps may have up to 50 meV left. The size correction (after Kumagai and Oba) uses a static permittivity of 9.1.", "At a charge of +2 it was run only without spin, between two states that have spin. So a lower state there may have been missed, and the level that skips it isn't settled.", "As the Fermi level rises through the gap, the defect's charge seems to go from +3 to +1, then 0, then −1, then −2. (+3/+1) isn't settled, and came out 0.07 eV above the valence-band top and 2.26 eV below the conduction-band bottom. It takes more than one electron at once, but there the charge +2 lies 0.02 eV higher, so near that a negative U isn't shown. (+1/0) lies 0.80 eV above the valence-band top and 1.53 eV below the conduction-band bottom. (0/−1) lies 1.88 eV above the valence-band top and 0.45 eV below the conduction-band bottom. (−1/−2) lies 1.91 eV above the valence-band top and 0.42 eV below the conduction-band bottom.", "Counting from the valence-band top, the study from r²SCAN's energies, in the same gap, has (+2/+1) at 0.16 eV; (+1/0) at 0.79 eV; (0/−2) at 1.84 eV.", "At a charge of +3, with one unpaired electron and 65% of the atoms' spin on one S, it has 3 S at 2.01 to 2.13 Å, where Cd had 4 S at 2.54 Å (of which 1 S is now 2.92 Å away). At a charge of +1, with one unpaired electron and 78% of the atoms' spin on three S, it has 2 S at 2.11 Å, where Cd had 4 S at 2.54 Å (of which 2 S are now 2.94 to 2.97 Å away), and lies 0.5 Å off the site. At a charge of 0, it has 3 S at 2.12 to 2.50 Å, where Cd had 4 S at 2.54 Å (of which 1 S is now 3.32 Å away), and lies 0.8 Å off the site. At a charge of −1, with one unpaired electron and 61% of the atoms' spin on one S, it has 1 S at 2.06 Å, where Cd had 4 S at 2.54 Å (of which 3 S are now 2.85 to 3.41 Å away), and lies 1.0 Å off the site. At a charge of −2, it has 1 S at 2.15 Å and 1 Cd at 2.57 Å, where Cd had 4 S at 2.54 Å (of which 3 S are now 3.12 to 3.58 Å away), and lies 1.8 Å off the site, and one S atom has moved 1.1 Å away from the defect's site.", "That near the valence-band top, and at so high a charge, (+3/+1) may not lie in the gap at all, given the error of the correction for the cell's size.", "The charge −1 is stable by only 0.02 eV, which is within this method's error, so it may not be stable at all."]}, "run_times": {"this_property": ["Our DFT code, r²SCAN single point (8 atoms, 54 k-points): 11 s on 4 vCPUs (Intel Xeon).", "Our DFT code, HSE06 single point (8 atoms, 54 k-points): 15 s on 16 vCPUs (AMD EPYC).", "Our DFT code, r²SCAN single point with band energies (8 atoms, 5×5×5 k-mesh, bands at 4 k-points): 6 s on 4 vCPUs (AMD EPYC).", "Our DFT code, r²SCAN DFPT Γ-point phonons, permittivity and Born charges with their ground state (8 atoms, 5×5×5 k-mesh, further k-points of its own for the field's response): 21 s on 16 vCPUs (AMD EPYC).", "pydefect, finite-size charge corrections, 32 runs: 1 to 3 s each on 4 vCPUs, summing to 66 s.", "Its runs, timed or not, include those on the perfect crystal, and the semilocal search for the defect's structures."]}}